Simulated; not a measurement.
{"formula": "SrAgF6", "space_group": "R-3m", "property": "optical response and colour of a metal", "method": {"name": "r²SCAN", "program": "dft", "known_error": "In our tests on 21 metals, its reflectance near 633 nm missed the measured one by 4 percentage points in the median, but by 19 to 28 in copper, TiN and AuAl₂, and in an earlier test by 38 in VN."}, "notes": ["The spectrum is that of independent particles, without local fields or spin–orbit coupling. The free electrons' damping isn't calculated, but taken as 0.1 eV. The transitions between bands are smeared by 0.1 eV, and their lifetimes, which would smooth peaks and dips, are left out.", "A reflectance is a flat surface's at normal incidence, and the colour is that of its mirror reflection in daylight. They and ε are means over polarisations. The film is free-standing and has that mean ε, and the sunlight is AM1.5G. The sphere is far smaller than the wavelength, and a value for a range is a mean over photon energy.", "These are the figures of the magnetic order that is given, and can change much with that order. The plasma energy and colour can be far off if the moments are false.", "The lowest plasmon is taken as the first energy at which ε₁ rises through zero with an ε₂ under 2, or under 5 if that zero is sharp. The strongest peak of energy loss can lie far higher.", "The remaining notes are on the crystal's structure and ground state.", "Without a U, r²SCAN can turn an insulating oxide or halide with moments into a metal.", "r²SCAN can give a metal moments that are too large, or that the real one lacks, and can choose the wrong order."], "caution": "The crystal's structure or ground state is in some doubt; see the notes after the results.", "structure": {"cell": {"a": 7.296, "c": 6.966}, "sites": [["Ag", "3a", 0, 0, 0], ["Sr", "3b", 0, 0, 0.5], ["F", "18h", 0.1197, 0.8803, 0.1831]], "relaxed_in": "r²SCAN", "starting_structure": "a calculated one from the Alexandria database"}, "values": {"unscreened_plasma_energy_of_free_electrons_eV": 1.86, "least_unscreened_plasma_energy_over_polarisations_eV": 1.53, "polarisation_of_plasmon_and_onset": "along c", "lowest_plasmon_eV": 1.23, "interband_onset_eV": null, "width_of_clear_window_above_plasmon_eV": 0.78, "reflectance_percent": {"450 nm": 30, "550 nm": 19, "633 nm": 14, "650 nm": 13}, "permittivity_at_633_nm": {"ε1": 4.8, "ε2": 0.61}, "interband_ε2": {"0.5 eV": 9.5, "0.75 eV": 0.07, "1 eV": 0.0, "1.25 eV": 0.0, "1.5 eV": 0.01, "2 eV": 0.63, "3 eV": 6.2, "5 eV": 1.7}, "colour_CIELAB": {"L*": 51, "a*": -2, "b*": -16, "C*": 16}, "sunlight_absorbed_by_an_opaque_piece_percent": 75, "daylight_through_a_10_nm_film_percent": 77, "width_of_hyperbolic_range_eV": 0.22, "absorption_of_a_small_sphere_in_water_um2_per_um3": {"400 to 700 nm": 11, "700 to 1350 nm": 6.3}, "mean_interband_ε2_from_800_to_2500_nm": 0.74}, "ground_state": {"method": "r²SCAN", "program": "dft", "energy_above_hull_meV_per_atom": 14, "magnetic_order": "ferromagnetic", "kind_of_order_is_decided_in_this_method": false}, "notes_on_the_results": {"notes": ["The free electrons' plasma energy is 1.86 eV (1.5 across c and 2.4 along c). The plasmon is given for light polarised along c, where the crystal conducts best. With the transitions between bands, the lowest plasmon lies at 1.23 eV, where that polarisation's ε₁ rises through zero and ε₂, with the free electrons' part, is 0.30. By axis, the lowest plasmons are: 0.94 eV across c and 1.23 eV along c.", "Up to 8 eV, the mean ε₂ of the transitions between bands has local peaks of 7.5 at 2.8 eV and 3.4 at 4.0 eV. For light polarised along c, the ε₂ of the transitions between bands is already over 1 at 0.3 eV, the lowest energy that is looked at, so no onset is given. But it falls under 1 higher up. Counting only energies below 5 eV, it stays there longest from 0.68 eV, and that stretch ends at 2.01 eV. It stays under 1 from the plasmon up to 2.01 eV, which is a clear window of 0.78 eV.", "At 633 nm, depending on the polarisation, it reflects 13% across c and 16% along c, a contrast of 4 points by the unrounded values.", "Between 0.5 and 5 eV, a small sphere of it in water absorbs with its most prominent peak at 4.84 eV, where its cross-section for each volume is 84 μm² per μm³ and ε is −1.5 + 1.8i for the polarisation that absorbs most. The sphere's plasmon needs ε₁ near −3.5 and a small ε₂.", "From 0.98 eV to 1.20 eV the crystal is hyperbolic: ε₁ is negative for one polarisation and positive for another, and in both larger in size than ε₂. The loss matters least at 1.06 eV, where ε is 0.96 + 0.20i across c and −2.3 + 0.47i along c. Its lower end is set by the positive ε₁, and just beyond it ε is 0.25 + 0.25i across c. Its upper end is set by the negative ε₁, and just beyond it ε is −0.26 + 0.32i along c.", "The remaining notes are on the crystal's structure and ground state.", "The crystal lies 14 meV per atom above another structure of this formula, one from Alexandria in space group P-1.", "The magnetic order is undecided, since the lowest states are too close to rank with confidence.", "The Ag ions lie on a symmetry axis and, by a rough count from the net moment, may have their d level partly filled, and no run started from a Jahn–Teller distortion that alternates from ion to ion. So r²SCAN could have missed a gap that needs such a distortion, or an order of the orbitals or charges."]}, "run_times": {"this_property": ["r²SCAN single point with independent-particle optics (8 atoms, 10×10×10 k-mesh, 76 bands, k·p interpolation between the k-points, spin-polarised): 36 s on 16 vCPUs (AMD EPYC)."]}}